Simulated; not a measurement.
{"formula": "ZrO2", "space_group": "P2_1/c", "property": "relaxed structure and ground state", "method": {"name": "r²SCANh", "program": "dft", "in_general": "The crystal is relaxed with density functional theory in a plane-wave PAW code, using r²SCANh, a hybrid of r²SCAN with a tenth of exact exchange, with spin. DFT starts from a learned potential's guess (PET-MAD or PET-OMat) where that lies near the starting structure, and from the starting structure too where the guess goes far. A few collinear magnetic orders are tried wherever a moment survives, and the relaxation keeps the starting symmetry unless such an order lowers it. All this is at 0 K, for perfectly ordered crystals, without zero-point energy, spin–orbit coupling, a Hubbard U or long-range dispersion forces. Here r²SCAN relaxes each crystal first and searches its magnetic orders. r²SCANh then relaxes it again on a coarser k-mesh, and its energy is corrected to the usual mesh by the change that r²SCAN shows between the two. That leaves an error of about 2 meV per atom in an insulator, and up to 20 in a metal. Where both functionals give a crystal no moments and a gap of over 0.15 eV, and r²SCAN shows that the coarser mesh displaces its structure, that is corrected in the same way."}, "values": {"volume_Å3_per_atom": 11.73, "density_g_per_cm3": 5.82, "formation_energy_eV_per_atom": -3.778, "band_gap_eV": 5.05, "least_direct_gap_eV": 5.09, "magnetic_order": "none"}, "structure": {"cell": {"a": 5.145, "b": 5.212, "c": 5.318, "beta": 99.37}, "sites": [["Zr", "4e", 0.2241, 0.0419, 0.2903], ["O", "4e", 0.05, 0.7428, 0.5222], ["O", "4e", 0.4311, 0.1673, 0.6549]], "relaxed_in": "r²SCANh", "starting_structure": "a measured one from the Crystallography Open Database", "before_relaxation": {"space_group": "P2_1/c", "cell": {"a": 5.148, "b": 5.21, "c": 5.316, "beta": 99.21}, "sites": [["Zr", "4e", 0.2247, 0.0399, 0.2909], ["O", "4e", 0.051, 0.7401, 0.522], ["O", "4e", 0.432, 0.171, 0.658]]}}, "measured": ["Measured at 298 K: a = 5.148 Å, b = 5.210 Å, c = 5.316 Å and β = 99.21° (Suzuki-Muresan et al., Journal of Applied Crystallography, 2010; COD 2300296). The relaxed volume is the same. In the measured cell, the relaxed fractional coordinates put every atom within 0.03 Å of its measured place."], "notes_on_the_results": {"notes": ["Relaxed ZrO₂: space group P2_1/c, 12 atoms in the primitive cell, 11.73 Å³ per atom, 5.82 g/cm³", "Neighbours: Zr has 7 O at 2.05 to 2.26 Å. O1 has 4 Zr at 2.15 to 2.26 Å. O2 has 3 Zr (1 at 2.05, 1 at 2.06 and 1 at 2.16 Å). The shortest Zr–Zr distance is 3.34 Å.", "Formation energy: −3.778 eV per atom, from ω-Zr (space group P6/mmm; r²SCANh puts this form 13 meV per atom lower than hcp Zr) and O₂ molecules.", "Magnetism: no moments.", "r²SCAN had relaxed the crystal to 11.81 Å³ per atom.", "Band gap (r²SCANh): 5.05 eV, indirect, from Γ to the zone-boundary point k = (0.5, 0, 0). The least direct gap is 5.09 eV, at a point near k = (0.45, 0, 0.14). On this structure r²SCAN's gap is 4.19 eV, and its least direct gap is 4.23 eV. Here k is in the reciprocal axes of the conventional cell."]}, "run_times": {"this_calculation": ["r²SCAN single point, 4 runs (12 atoms): from 4 s (3×3×3 k-mesh) to 28 s (72 k-points, spin-polarised) on 4 vCPUs (Intel Xeon), summing to 63 s.", "r²SCAN relaxation (12 atoms, 72 k-points, 6 steps): 70 s on 4 vCPUs (Intel Xeon).", "r²SCANh relaxation (12 atoms, 3×3×3 k-mesh, 4 steps): 31 s on 16 vCPUs (AMD EPYC).", "r²SCAN single point with band energies (12 atoms, 72 k-points, bands at 148 k-points): 10 s on 16 vCPUs (Intel Xeon).", "r²SCAN single point with band energies, 2 runs (12 atoms, 72 k-points): 7 s (bands at 10 k-points) and 8 s (bands at 32 k-points) on 4 vCPUs (Intel Xeon).", "r²SCANh single point with band energies (12 atoms, 40 k-points, bands at 3 k-points): 65 s on 16 vCPUs (Intel Xeon).", "Together these used 38 vCPU-minutes."]}}